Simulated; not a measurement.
{"formula": "RbZn2(SeO3)2(OH)", "space_group": "P-1", "property": "elastic stiffness", "method": {"name": "r²SCAN, from the stresses under strains of about 1% with the atoms relaxed, at 0 K", "program": "dft", "known_error": "In our tests of r²SCAN on semiconductors and insulators without moments, the bulk modulus was typically 6% from the measured one (167 crystals), and the shear modulus 4%, mostly too high (57)."}, "notes": ["The constants are the independent ones, in Voigt's notation, with x along a and y in the plane of a and b.", "The first three moduli are a polycrystal's, as Hill's means of Reuss's and Voigt's bounds, and they give the sound speeds and the Debye temperature. The hydrostatic bulk modulus is a single crystal's, in the limit of zero pressure. The minimum conductivity is Cahill's estimate of what vibrations alone would carry in the same solid fully disordered, at high temperature, and isn't the crystal's.", "An elastically stable crystal can still have unstable vibrations.", "The remaining notes are on the crystal's structure and ground state.", "The gap in r²SCAN is typically 20 to 30% too narrow, by our tests."], "structure": {"cell": {"a": 4.903, "b": 7.371, "c": 11.818, "alpha": 89.73, "beta": 102.07, "gamma": 108.9}, "sites": [["Rb", "2i", 0.0352, 0.3731, 0.2098], ["Zn", "2i", 0.3007, 0.0069, 0.1434], ["Zn", "2i", 0.4203, 0.7043, 0.5753], ["H", "2i", 0.4074, 0.9714, 0.3478], ["Se", "2i", 0.1429, 0.2557, 0.5966], ["Se", "2i", 0.3701, 0.262, 0.9257], ["O", "2i", 0.1338, 0.0387, 0.8774], ["O", "2i", 0.1974, 0.2956, 0.4604], ["O", "2i", 0.2221, 0.7624, 0.4257], ["O", "2i", 0.3147, 0.4793, 0.6655], ["O", "2i", 0.3097, 0.7533, 0.1022], ["O", "2i", 0.4261, 0.251, 0.0727], ["O", "2i", 0.4703, 0.0871, 0.3065]], "relaxed_in": "r²SCAN", "starting_structure": "a calculated one from the Materials Project"}, "values": {"bulk_modulus_GPa": 23.2, "shear_modulus_GPa": 12.1, "young_modulus_GPa": 30.8, "poisson_ratio": 0.28, "elastically_stable": true, "elastic_constants_GPa": {"C11": 39.0, "C12": 14.2, "C13": 17.9, "C22": 37.1, "C23": 18.0, "C33": 47.8, "C44": 12.0, "C55": 19.8, "C66": 10.8, "C14": 4.1, "C15": -1.1, "C16": 2.5, "C24": 4.3, "C25": -0.4, "C26": 2.8, "C34": 2.4, "C35": -0.9, "C36": 2.4, "C45": 1.0, "C46": -1.5, "C56": 7.1}, "density_g_per_cm3": 4.1, "hydrostatic_bulk_modulus_GPa": 21.5, "bulk_modulus_bounds_GPa": [21.5, 24.9], "shear_modulus_bounds_GPa": [10.7, 13.4], "universal_anisotropy_index": 1.4, "bulk_over_shear_modulus": 1.92, "young_moduli_along_x_y_z_GPa": [29.5, 27.5, 35.4], "linear_compressibilities_along_x_y_z_per_TPa": [17.9, 19.5, 9.0], "longitudinal_sound_speed_km_per_s": 3.09, "transverse_sound_speed_km_per_s": 1.71, "mean_sound_speed_km_per_s": 1.91, "debye_temperature_K": 230, "minimum_lattice_thermal_conductivity_W_per_m_K": 0.59}, "ground_state": {"method": "r²SCAN", "program": "dft", "energy_above_hull_meV_per_atom": 0, "magnetic_order": "none"}, "run_times": {"this_property": ["r²SCAN relaxation in a fixed cell for the elastic constants, 13 runs (26 atoms, 48 k-points): from 25 s (4 steps) to 41 s (7 steps) on 16 vCPUs (AMD EPYC), summing to 7.5 min."]}}